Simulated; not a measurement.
{"formula": "YAu2Ga", "space_group": "P6_3/mmc", "property": "Bader charges", "method": {"name": "r²SCAN, with Bader's analysis of the density", "program": "our DFT code", "known_error": "In our tests on over 100 crystals, our DFT code's and VASP's mean charges of an element differed by 0.01 e in the median, and by about 0.3 e at most, in perchlorates, where our DFT code's match a calculation with all the electrons."}, "notes": ["A Bader charge is not an oxidation state: in a salt it's usually smaller, and in an alloy it also counts how the atoms share the space.", "Our own script averages the atoms' charges, and gives any maximum of the density on a bond between two like atoms of a non-metal or metalloid to those atoms.", "Electrons between the atoms, as in an electride, count as an atom's unless the density has a maximum there.", "The values leave out spin–orbit coupling."], "structure": {"cell": {"a": 4.533, "c": 9.064}, "sites": [["Y", "2c", "1/3", "2/3", 0.25], ["Au", "4f", "1/3", "2/3", 0.5875], ["Ga", "2a", 0, 0, 0]], "relaxed_in": "r²SCAN", "starting_structure": "a calculated one from the Alexandria database"}, "values": {"mean_charges_e": {"Y": 1.84, "Au": -1.08, "Ga": 0.31}, "mean_basin_volumes_Å3": {"Y": 14.9, "Au": 24.3, "Ga": 17.1}}, "ground_state": {"method": "r²SCAN", "program": "our DFT code", "energy_above_hull_meV_per_atom": 17, "magnetic_order": "none"}, "run_times": {"this_property": ["Our DFT code, r²SCAN single point with Bader charges (8 atoms, 726 k-points): 18 s on 4 vCPUs (AMD EPYC)."]}}